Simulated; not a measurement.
{"formula": "KNaSb2O4", "space_group": "C2", "property": "relaxed structure and formation energy", "method": {"name": "r²SCAN", "program": "dft", "known_error": "On oxides and halides in our tests, it missed measured formation enthalpies by 0.07 eV per atom and volumes by 1% on average. Its competing phases and elements may have used any of our builds. Put on one zero, their energies agreed within 0.13 meV per atom in nine of ten, but about one magnetic run in fifty ended in another state."}, "notes": ["A learned potential took the relaxation's first steps, and DFT finished it. No distortion of lower symmetry was looked for, except any that an order of spins or orbitals brings, so the crystal may be unstable against one.", "The values with spin–orbit coupling rest on a further run, with no atom moved. All the others leave it out.", "The hull is built from a list of measured and predicted phases of these elements, in the same method. Most of those were relaxed by a learned potential and then loosely by DFT, which in a few left the potential's cell as it was.", "A label such as Sb1 counts that element's sites, in the structure's order.", "The formation energy is relative to bcc K, bcc Na, rhombohedral Sb and O₂ molecules.", "Our list of phases has no other structure of this formula, so none was compared.", "The gap in r²SCAN is typically 20 to 30% too narrow, by our tests."], "structure": {"cell": {"a": 7.532, "b": 8.777, "c": 5.526, "beta": 127.12}, "sites": [["K", "2a", 0, 0, 0], ["Na", "2b", 0, 0.2331, 0.5], ["Sb", "2a", 0, 0.5633, 0], ["Sb", "2b", 0, 0.7553, 0.5], ["O", "4c", 0.1983, 0.6196, 0.4774], ["O", "4c", 0.1987, 0.7048, 0.9856]], "relaxed_in": "r²SCAN", "before_relaxation": {"source": "a calculated one from the Open Quantum Materials Database", "space_group": "C2", "cell": {"a": 7.541, "b": 8.268, "c": 5.587, "beta": 126.84}, "sites": [["K", "2a", 0, 0, 0], ["Na", "2b", 0, 0.2362, 0.5], ["Sb", "2a", 0, 0.5511, 0], ["Sb", "2b", 0, 0.756, 0.5], ["O", "4c", 0.1987, 0.6088, 0.4758], ["O", "4c", 0.2008, 0.704, 0.9866]]}}, "values": {"formation_energy_eV_per_atom": -1.621, "energy_above_hull_meV_per_atom": 20, "cohesive_energy_eV_per_atom": 3.92, "band_gap_eV": 2.38, "gap_is_direct": false, "least_direct_gap_eV": 2.43, "density_g_per_cm3": 4.21, "volume_Å3_per_atom": 18.21, "magnetic_order": "none", "formation_energy_with_spin_orbit_eV_per_atom": -1.613, "band_gap_with_spin_orbit_eV": 2.37, "least_direct_gap_with_spin_orbit_eV": 2.43, "dimensions_of_bonding": 3, "is_polar": true, "nearest_neighbours_Å": {"Sb–O": 1.97, "Na–O": 2.35, "K–O": 2.59}, "neighbours": {"K": "6 O (2 at 2.59, 2 at 2.86 and 2 at 3.02 Å)", "Na": "4 O (2 at 2.35 and 2 at 2.41 Å) [NaO₄, all to one side, with angles of 73, 102, 131 and 168°]", "Sb1": "4 O (2 at 1.98 and 2 at 2.16 Å) [SbO₄, all to one side, with angles of 78, 86, 102 and 154°]", "Sb2": "4 O (2 at 1.97 and 2 at 2.19 Å) [SbO₄, all to one side, with angles of 77, 88, 106 and 157°]", "O1": "2 Sb at 1.97 and 2.16 Å (103° apart), 1 Na at 2.41 Å and 1 K at 2.59 Å", "O2": "2 Sb at 1.98 and 2.19 Å, 1 Na at 2.35 Å and 2 K at 2.86 and 3.02 Å"}, "shortest_distances_of_other_pairs_Å": {"Sb–Sb": 3.24, "Na–Sb": 3.39, "K–Na": 3.44, "K–Sb": 3.5}, "lowest_mixture_of_other_formulas": [{"formula": "KSbO2", "space_group": "C2/c", "share_of_atoms": 0.5, "formation_energy_eV_per_atom": -1.654, "structure_is_from": "the Materials Project"}, {"formula": "Na2Sb4O7", "space_group": "C2/c", "share_of_atoms": 0.25, "formation_energy_eV_per_atom": -1.57, "structure_is_from": "the Materials Project"}, {"formula": "Na3SbO4", "space_group": "P2/c", "share_of_atoms": 0.231, "formation_energy_eV_per_atom": -1.829, "structure_is_from": "the Materials Project"}, {"formula": "Sb", "share_of_atoms": 0.019}], "energy_above_that_mixture_meV_per_atom": 20}, "notes_on_the_results": {"notes": ["Through its 4 O, Na shares edges with 2 Sb, and corners with 4 Sb. Through its 4 O, Sb1 shares edges with 2 Na and 2 Sb. Through its 4 O, Sb2 shares edges with 2 Sb, and corners with 4 Na. That count leaves out K.", "No moments survive from a start with parallel spins.", "The band gap is indirect, from a point near k = (0, 0.65, 0) to the zone-boundary point k = (0, 1, 0). At their nearest, the two edges' k-points lie 0.25 Å⁻¹ apart. The least direct gap lies at the zone-boundary point k = (0, 1, 0). Here k is in the reciprocal axes of the conventional cell."]}, "run_times": {"relaxation_and_ground_state": ["The learned potential PET-MAD, first guess at the structure, which DFT may not use (8 atoms): 18 s on 4 vCPUs (Intel Xeon).", "r²SCAN single point, 3 runs (8 atoms): from 8 s (48 k-points) to 21 s (252 k-points) on 4 vCPUs (Intel Xeon), summing to 41 s.", "r²SCAN relaxation (8 atoms, 60 k-points, 7 steps): 18 s on 4 vCPUs (Intel Xeon).", "r²SCAN single point with band energies, 2 runs (8 atoms, 60 k-points): 12 s (bands at 14 k-points) and 21 s (bands at 130 k-points) on 4 vCPUs (Intel Xeon).", "r²SCAN+SOC single point with band energies (8 atoms, 48 k-points, bands at 11 k-points): 22 s on 4 vCPUs (Intel Xeon).", "Together these used 8.8 vCPU-minutes."]}}